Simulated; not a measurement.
{"formula": "BaSi6ON8", "space_group": "Imm2", "property": "point defect", "of": {"defect": "C on O's site"}, "method": {"name": "r²SCAN supercell at one k-point, searched from several starting structures in PBEsol, relaxed in VASP, given its energies by single points in our DFT code, corrected for its size, and set against HSE06's band edges", "program": "VASP 6.6.1 for the supercells' structures, with our DFT code for their energies, our DFT code for the band edges and the permittivity, and pydefect 0.10.1 for the correction", "known_error": "Twenty-four acceptors' levels were 0.26 eV from measured ones on average, and mostly too deep; formation energies were 0.5 eV off for Schottky and Frenkel pairs, nearly all in halides, and a like calculation of neutral oxygen vacancies was 0.8 eV off. All those tests but the oxygen vacancies' had VASP's energies for the supercells, and not our DFT code's. The cells weren't relaxed again in our DFT code, which would usually change the energies only slightly. A capture's relaxation and emission peak are more sensitive to that."}, "notes": ["Charges from +2 to −2 were calculated, in a supercell of 64 atoms whose images lie 9.5 Å apart. There, at one mean-value k-point, away from Γ, VASP relaxed 14 defect structures with PBEsol, and then, with r²SCAN, the best at each charge that the defect held. A relaxation stops, often at its first step in the second functional, once it is predicted to gain under 4 meV more in the first or 8 meV in the second, and that gain is counted. One that runs out of steps may have up to 50 meV left. The size correction (after Kumagai and Oba) uses a static permittivity of 11.3 to 11.9 by axis.", "The remaining notes are on the crystal's structure and ground state.", "The gap in r²SCAN is typically 20 to 30% too narrow, by our tests."], "caution": "Some of these results are doubtful; see the notes after them.", "values": {"host_band_gap_eV": 5.62, "stable_charges": [2, 1, 0, -1, -2], "transition_levels": [{"charges": "+2/+1", "above_valence_band_eV": 1.22, "below_conduction_band_eV": 4.4}, {"charges": "+1/0", "above_valence_band_eV": 2.35, "below_conduction_band_eV": 3.27}, {"charges": "0/-1", "above_valence_band_eV": 2.75, "below_conduction_band_eV": 2.88}, {"charges": "-1/-2", "above_valence_band_eV": 3.55, "below_conduction_band_eV": 2.08}], "formation_energy_with_fermi_level_at_valence_band_top_eV": {"+2": -0.49, "+1": null, "0": 3.08, "-1": 5.83, "-2": 9.38}, "formation_energy_with_fermi_level_in_mid_gap_eV": 3.02, "growth_for_these_energies": {"favours_the_defect": "most", "chemical_potentials_from_elements_at_0_K_eV": {"C": 0.0, "O": -4.86}, "in_equilibrium_with": ["elemental C", "solid BaSi₇N₁₀ from the Materials Project", "solid SiC from the Materials Project", "solid Ba₂SiO₄ from the Materials Project"]}, "unpaired_electrons": {"+2": 0, "+1": null, "0": 0, "-1": 1, "-2": 0}, "capture_of_a_carrier": {"charge_before": 0, "captures": "electron", "zero_phonon_line_eV": 2.88, "relaxation_energy_eV": null, "mean_phonon_energy_meV": null, "huang_rhys_factor": null, "classical_barrier_to_nonradiative_capture_eV": null, "emission_peak_if_radiative_eV": null, "emission_width_at_300_K_eV": null}}, "structure": {"cell": {"a": 8.12, "b": 9.717, "c": 4.841}, "sites": [["Ba", "2a", 0, 0, 0], ["Si", "4d", 0, 0.339, 0.4615], ["Si", "8e", 0.1959, 0.3406, 0.9653], ["O", "2b", 0, 0.5, 0.379], ["N", "4c", 0.2282, 0, 0.4356], ["N", "4d", 0, 0.3121, 0.8111], ["N", "8e", 0.1747, 0.2776, 0.3037]], "relaxed_in": "r²SCAN", "starting_structure": "a calculated one from the Materials Project"}, "ground_state": {"method": "r²SCAN", "program": "our DFT code", "energy_above_hull_meV_per_atom": 0, "magnetic_order": "none"}, "notes_on_the_results": {"notes": ["Aligned by the mean electrostatic potential, HSE06's valence-band top lies 0.66 eV below r²SCAN's, and its conduction-band bottom 0.19 eV above r²SCAN's, whose gap is 4.77 eV with the supercell's settings. Unless it is said below, a deep level stays put while those edges move, so its depth changes by that edge's shift.", "The formation energies and levels are from single points in our DFT code with r²SCAN, at the same k-point, on the structures that VASP relaxed: the perfect cell's and the defect's at charges of +2, +1, 0, −1 and −2. The elements' energies are our DFT code's too, as the chemical potentials are. The structures, the spins, the orbitals that decide which states count and the relaxation that follows a capture are VASP's. So are r²SCAN's own gap and band edges above, and the energy by which the perfect crystal traps a carrier, which therefore compares only roughly with the energies here.", "At a charge of −2, it has 2 Si at 1.74 Å, where O had 2 Si at 1.61 Å, and lies 0.7 Å off the site. At a charge of −1, with one unpaired electron and 63% of the atoms' spin on one C, it has 2 Si at 1.75 Å, where O had 2 Si at 1.61 Å, and lies 0.5 Å off the site. At a charge of 0, it has 1 N at 1.55 Å and 2 Si at 1.79 Å, where O had 2 Si at 1.61 Å, and lies 0.7 Å off the site, and one N atom has moved 0.9 Å towards the defect's site. At a charge of +1, with one unpaired electron and 60% of the atoms' spin on one C, it has 1 N at 1.44 Å, where O had 2 Si at 1.61 Å (of which 2 Si are now 1.84 Å away), and lies 0.7 Å off the site, and one N atom has moved 1.0 Å towards the defect's site. At a charge of +2, it has 1 N at 1.33 Å, where O had 2 Si at 1.61 Å (of which 2 Si are now 1.89 Å away), and lies 0.6 Å off the site, and one N atom has moved 1.1 Å towards the defect's site.", "At a charge of 0 the defect can capture an electron from the conduction-band bottom, which frees 2.88 eV. The energy that the atoms then give to phonons is uncertain, since before they move the captured carrier may lie partly in a band, so it isn't given, and nor is what follows from it. Any error in HSE06's gap passes into these energies. The electron is taken from its band's edge, though by this method it first traps itself in this crystal, by perhaps 0.47 eV, which would lower the zero-phonon line by as much.", "N₂ and O₂ are taken as no richer than at 1000 K and 1 bar, and all else is at 0 K. With the Fermi level near enough to the valence-band top, or less than 0.93 eV below the conduction-band bottom, its energy is below zero, so it would form until it had pushed the Fermi level back.", "Only the nearest neighbours are listed, so longer bonds may be left out. HSE06 often makes so wide a gap too narrow, by a few tenths of an eV or, in the widest, by over 2 eV, so levels may lie further from one edge or both than is given, and one just inside the true gap may be missed. The edges' error also passes into the formation energies of charged states, and of those with a shallow or localised carrier.", "With two or more holes, this defect may have a lower structure than the search found, since the atoms around it can then bond or move in more ways than were tried. So the values that this is likeliest to change aren't given, and the others are for the structures that were found."]}, "run_times": {"this_property": ["Our DFT code, r²SCAN single point, 7 runs: from 7 s (16 atoms, 45 k-points) to 50 s (64 atoms, 1 k-point, spin-polarised, charged cell) on 4 vCPUs, summing to 3.4 min.", "Our DFT code, HSE06 single point with band energies (16 atoms, 32 k-points, bands at 3 k-points): 35 s on 16 vCPUs (AMD EPYC).", "Our DFT code, r²SCAN single point with band energies (16 atoms, 108 k-points, bands at 4 k-points): 18 s on 4 vCPUs (AMD EPYC).", "Our DFT code, r²SCAN DFPT Γ-point phonons, permittivity and Born charges with their ground state (16 atoms, 45 k-points, further k-points of its own for the field's response): 31 s on 16 vCPUs (AMD EPYC).", "pydefect, finite-size charge corrections, 16 runs: 1 to 2 s each on 4 vCPUs (AMD EPYC), summing to 24 s.", "Its runs, timed or not, include those on the perfect crystal, and any on an element, but not those behind its hull of competing phases."]}}